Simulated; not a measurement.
{"property": "adsorption energy", "adsorbate": "EtCOOH", "adsorbate_name": "propionic acid", "adsorbate_formula": "C3H6O2", "surface": "Ir(111), with a quarter layer of O in fcc hollows (2×2)", "series": ["Adsorption of the carboxylic acids, RCOOH, on Ir(111), with a quarter layer of O in fcc hollows (2×2), changing the group R", "Adsorption of ethyl compounds, EtX, on Ir(111), with a quarter layer of O in fcc hollows (2×2), changing the head group X", "Adsorption of EtCOOH on metals with adsorbed O, changing the metal, with its usual cover of O"], "definition": "The energy of the slab with one adsorbate, less those of the relaxed clean slab and the free adsorbate, so that a negative one means binding. It has no zero-point, thermal or spin–orbit term.", "method": "Plane-wave PAW DFT, with a dipole correction and Gaussian smearing of 0.2 eV, extrapolated to none. r²SCAN+rVV10 relaxed the slabs at a cutoff of 570 eV with a shifted 2×2 mesh, and their energies are single points with a shifted 3×3 mesh. rev-vdW-DF2 and vdW-DF2 each relaxed the lowest structure and its references again, with no search of its own (so a looser form may be lower in it) and with the slab scaled to its own lattice, at 510 eV (570 for vdW-DF2). The free adsorbate is in a box, at Γ with 0.01 eV of smearing, relaxed from a conformer that the learned potential OrbMol chose. The DFT code's cutoffs are the middle of a smooth edge, and its single points have its search for lower electronic states. The slab's runs have no spin.", "slab": "The slab was cut from the bulk crystal, with 4 atomic layers. The lowest 2 are held at the bulk's places. Its cell has 64 Ir and 4 O, and one adsorbate on one side, which is 0.98 per nm².", "search": "The learned potential PET-MAD with D3 and another learned potential proposed poses from 240 starts and 48 further moves. DFT took a few steps in 12 trials, and went on to relax 5. The search was for the whole molecule, and didn't look for its reactions, whose products may lie much lower. Starts were put in contact, so a barrier may lie between the gas and a structure here.", "known_errors": "This sort of face wasn't checked against measurements. On others r²SCAN+rVV10 mostly bound small adsorbates too strongly, with mean errors of 23% for atoms, radicals and CO on bare metals, 31% for other molecules there and 41% on bare conducting compounds. Against the RPA on its own structures, on Cu, Ru, Mo and TiN, r²SCAN+rVV10 bound molecules more strongly by 0.42 eV on average (44%, in 38 cases), and atoms and radicals by 0.45 eV (12%, in 17). rev-vdW-DF2 did so by 21% and 13%. In 70 random cases, two searches that were at least as thorough as this one differed by over 0.05 eV in five (by up to 1.2 eV, or about 50%), and in a sixth only one of them found a minimum with the molecule whole. So a lower structure is missed in a few per cent or more. In 25 cases, 1.3 to 2 times the area moved the energy by 0.02 eV on average (1%), and 0.19 at most. On ten metallic faces two more held layers moved CO's and O's energies by 0.06 eV on average (2%), and by 0.13 at most. ", "adsorption_energy_eV": {"r²SCAN+rVV10": -1.32, "rev-vdW-DF2": -1.09, "vdW-DF2": -0.82}, "agreement": "The 3 functionals agree on the sign. They span 0.50 eV, or 38% of r²SCAN+rVV10's value.", "lower_product_from_another_start": {"about": "So in r²SCAN+rVV10 the whole adsorbate is at best metastable. The barrier to this wasn't calculated and may be high, and other products may lie lower.", "binding": "It is split into C3H5O (bonded to the surface's Ir and O) and OH (bonded to the surface's Ir). Within the adsorbate 1 C–O bond opened. Within the slab 2 Ir–O bonds opened.", "energy_from_the_same_zero_eV": {"r²SCAN+rVV10": -1.53, "rev-vdW-DF2": -1.26, "vdW-DF2": -0.87}}, "log10_of_the_desorption_rate_per_s": {"about": "Only an estimate, which takes the binding energy for the barrier. Its prefactor of 1e16 per second is assumed, and could be off by two or three powers of ten. Each 0.1 eV of error in the energy is about another, and r²SCAN+rVV10 mostly binds too strongly, so the true rate is probably higher, and may lie outside the range. A reaction may come first.", "150 °C": {"r²SCAN+rVV10": 0, "range_over_the_functionals": [0, 6]}, "300 °C": {"r²SCAN+rVV10": 4, "range_over_the_functionals": [4, 9]}}, "in_r²SCAN+rVV10": {"geometry": {"about": "A bond here is a distance within 0.4 Å of the sum of two covalent radii, or 0.3 Å with H.", "binding": "1 of its O is bonded to 1 Ir of the surface. It donates 1 hydrogen bond.", "bonds_to_the_surface": {"adsorbate O (which had bonds to 1 C) to surface Ir": {"ang": [2.11], "bond_index_ICOBI": [0.28]}}, "hydrogen_bonds_ang": [{"adsorbate O–H···O": 1.6}], "height_of_its_lowest_O_over_the_outermost_O_ang": 0.87, "its_most_changed_bonds_free_and_adsorbed_ang": {"C–O": [[1.356, 1.301], [1.204, 1.238]], "O–H": [[0.968, 1.002]]}, "largest_move_in_the_slab_but_for_H_ang": {"Ir": 0.07}, "shortest_distance_to_its_periodic_images_ang": 6.8}, "parts_of_the_energy_eV": {"straining_the_slab": 0.09, "straining_the_adsorbate": 0.21, "joining_the_two_in_those_shapes": -1.62}, "rVV10's_term_within_the_whole_eV": -0.41, "bader_charges_e": {"net_on_the_adsorbate's_atoms": 0.1, "at_its_closest_bonds_before_and_after": {"adsorbate O (which had bonds to 1 C)": [-1.23, -1.2], "surface Ir": [-0.06, 0.17]}}, "dipole_of_the_free_adsorbate_debye": 1.65, "work_function_clean_and_covered_eV": [5.76, 4.73], "d_band_centre_of_the_clean_site_from_the_fermi_level_eV": {"Ir": -2.27}, "other_relaxed_structures": [{"binding": "1 of its O is bonded to 1 Ir of the surface.", "closest_bonds": ["adsorbate O (which had bonds to 1 C) to surface Ir, 2.12 Å"], "energy_from_the_same_zero_eV": -1.29}], "structure": {"about": "In Å, from the slab's nearest atom, with z along the outward normal.", "cell_ang": [[10.844, 0.0, 0.0], [-5.422, 9.391, 0.0], [0.0, 0.0, 29.0]], "adsorbate": ["C -4.43 -2.53 2.95", "C -3.11 -1.82 3.20", "C -2.41 -1.40 1.94", "O -2.93 -1.69 0.85", "O -1.30 -0.76 2.12", "H -4.89 -2.81 3.89", "H -5.12 -1.89 2.40", "H -4.28 -3.44 2.35", "H -3.23 -0.92 3.80", "H -2.40 -2.45 3.75", "H -0.83 -0.49 1.27"], "nearest_atoms_of_the_slab": ["O 0.00 0.00 0.00", "Ir -2.68 -1.55 -1.24", "Ir 0.03 -1.63 -1.26", "Ir -1.40 0.84 -1.26", "O -5.40 0.00 -0.03", "O -2.70 -4.68 -0.03", "Ir -5.42 -1.63 -1.25", "Ir -4.12 -3.88 -1.25", "Ir -4.00 0.84 -1.24", "Ir -1.28 -3.89 -1.24", "Ir 1.43 0.82 -1.24"]}}, "as_the_other_functionals_relaxed_it": {"rev-vdW-DF2": {"lattice_longer_by_percent": 0.6, "bond_from_its_O_to_Ir_ang": 2.13}, "vdW-DF2": {"lattice_longer_by_percent": 4.0, "bond_from_its_O_to_Ir_ang": 2.26}}, "orbital_levels_from_the_vacuum_eV": {"about": "An empty level within 1.2 eV of the vacuum is left out.", "r²SCAN+rVV10": {"free_adsorbate": {"highest_filled": -6.78}}}, "runs_below": "They are those on the slab with its adsorbate, and any that ran out of memory. The references' had like inputs, and are left out with their warnings. The first steps were stopped after six on purpose, which the DFT code can call a failure.", "run_times": ["relaxations with a learned potential, and not DFT (79 atoms): 33 s on one shared H100.", "search for poses with the learned potential PET-MAD-S 1.6.0 and D3 (79 atoms): 688 s on 16 vCPUs (Intel Xeon).", "r²SCAN+rVV10 first steps from several poses in the DFT code, 4 runs (79 atoms): 771 to 3,247 s each on 8 vCPUs (AMD EPYC, Intel Xeon).", "r²SCAN+rVV10 relaxation, 4 runs (79 atoms): 87 to 1,449 s each on 8 vCPUs (AMD EPYC, Intel Xeon).", "r²SCAN+rVV10 single point, 4 runs (79 atoms): 683 to 1,316 s each on 8 vCPUs (Intel Xeon).", "rev-vdW-DF2 relaxation, 2 runs (79 atoms): 300 to 607 s each on 8 vCPUs (AMD EPYC, Intel Xeon).", "rev-vdW-DF2 single point, 2 runs (79 atoms): 139 to 172 s each on 8 vCPUs (AMD EPYC).", "vdW-DF2 relaxation, 2 runs (79 atoms): 931 to 1,297 s each on 8 vCPUs (AMD EPYC, Intel Xeon).", "vdW-DF2 single point, 2 runs (79 atoms): 65 to 341 s each on 16 vCPUs (Intel Xeon)."]}